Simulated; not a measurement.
{"film": "amorphous Ga₂O₃", "defect": "one added H", "method": "Plane-wave PAW DFT in VASP 6.6.1, with the potentials In_d, Ga_d_GW, Zn, O and H, at 450 eV, in a periodic amorphous cell of about 72 metal atoms, made self-consistent at the one k-point (¼, ¼, ¼). Each run begins with a rough one in PBEsol, which in a charged cell gives a BRMIX warning, as it starts from neutral atoms. Every run is a single point at a structure that r²SCAN relaxed in our DFT code, in a cell that a learned potential had quenched. A defect's structure is a minimum from a search about one site. It needn't be the lowest there, nor its charge the stable one. The cell has one defect for about 100 O, and a uniform background cancels any charge. Its O are matched to the perfect film's by the least movement, which also names any vacant site, and a distance from the defect is from the nearest of that site and its H. The O K edge is the absorption of X-rays by one O's 1s electron, in the dipole approximation, as the mean of three polarisations. The cell is made self-consistent, without spin, with a whole 1s electron or half of one taken from that O and from the cell, in the meta-GGA r²SCAN or LAK. With that density held, the empty levels are found at four special k-points. A line's energy is its level, plus the cost in total energy of the whole hole in the same functional, plus one constant for each method, which puts crystalline ZnO's highest peak at 537.6 eV, the median of seven published spectra, which span 1.1 eV. Lines are Gaussians, 1 eV wide at half height, and there are no vibrations or excitations of a second electron. Everything is for 528 to 548 eV. The edge is where the cross-section first reaches 0.25 Mb, the mean energy is weighted by it, and a peak is a maximum that stands out by 3% of the highest. An initial-state shift is the depth of r²SCAN's 1s level with no hole, less the mean in the perfect cell. For that, the levels of the half of the atoms that lie furthest from the defect are aligned with the perfect cell's. The O is the hydroxyl's, or at a vacancy the one within 4 Å whose level the vacancy changes most, up or down. It's compared with the O at the same site of the perfect film. A film's spectrum would be the mean over all its O. The initial-state shifts aren't corrected for the charged defect's periodic images or background. In, Ga and Zn count as bonded to O within 2.65, 2.35 and 2.5 Å, and to H within 2.45, 2.2 and 2.25, and H to O within 1.3.", "film's_making": "The film is modelled by 8 cubic, periodic and stoichiometric cells of 180 atoms, with no surface and no hydrogen of their own. A learned potential cooled each from a melt, at 10 K/ps from 1,900 to 700 K, at no pressure. r²SCAN relaxed the cells to zero pressure, though a cube keeps a shear stress of about 1 GPa, and aged them: it put a vacancy (neutral, and +2) or a proton at each O, or a hydride beside each metal atom, relaxed, undid that and relaxed again, and kept any form that was over 0.04 eV lower with no O–O or metal–metal bond. A wider search can still find lower ones. A sputtered or ALD film isn't made so, and its structure may differ.", "known_errors": "At three sites in r²SCAN with a whole hole, a 3×3×3 mesh in place of the four k-points changed the cross-section by 1% on average, and moved the edge and peaks by at most 0.1 eV, though a faint peak can come or go. No larger cell was tried, and no second code has repeated a spectrum.", "lab_check": "Six measured peaks of crystalline β-Ga₂O₃, In₂O₃ and Mg(OH)₂ were compared with our nearest ones. On the scale that we had fixed beforehand, from the highest peaks of ZnO and MgO, r²SCAN's with a whole hole were 1.0 eV off on average, or 30% of the peaks' spacing, which misses our bar of 15%. That matched different peaks of MgO, so after seeing the spectra we set the scale here on ZnO alone. On it the miss is 0.5 eV (15%) with a whole hole in either functional, which is no fresh test. Half a hole does as well on the oxides, but gives no separate first peak in the hydroxide. The heights weren't checked, and we found no measured spectrum of a film like these or of a defect.", "series": "O K edges: added H atoms in amorphous Ga₂O₃", "cell": {"name": "cell 1, site 107", "atoms_with_no_defect": "Ga72 O108", "side_Å": 12.95, "film's_density_g/cm³": 5.26}, "charge": "+1", "hydrogen_is": "a hydroxyl", "atoms_within_4_Å_of_the_defect_or_described_below,_by_their_numbers_in_this_cell,_xyz_in_Å": "H 180: 0.00 0.00 0.00; O 158: -0.02 -0.14 -0.97; O 107: -0.14 -0.16 1.95; Ga 22: -0.42 -2.09 -1.14; Ga 54: -1.07 1.13 -1.90; O 175: 0.97 -2.29 0.26; O 100: -1.92 -1.98 -0.01; Ga 44: 0.46 -1.89 1.99; O 147: -0.71 2.74 -0.98; O 90: -2.73 0.81 -1.20; O 96: 1.96 2.37 0.54; O 77: 2.81 -0.21 -1.44; O 103: 2.94 -0.49 1.10; Ga 43: 3.10 0.99 -0.08; Ga 9: -1.13 0.97 2.92; Ga 29: 1.67 0.29 -2.87; Ga 68: 2.77 -1.93 -0.13; Ga 65: 1.11 3.22 -0.88; O 155: -1.91 -1.70 -2.44; O 87: -0.11 0.93 -3.42; O 84: -2.51 1.77 1.87; Ga 37: -3.25 -1.12 -1.19; O 125: 2.02 2.23 -2.16", "about_this_form": ["The film doesn't go back once this defect is undone, so its changes include a lasting rearrangement."], "O": "atom 158", "is": "a hydroxyl's O", "neighbours_(and_how_many_O_each_metal_has)": "Ga at 1.89 Å (4 O), Ga at 1.99 Å (5 O); H at 0.985 Å", "from_the_defect_Å": 0.98, "in_the_perfect_film": "Ga at 1.83 Å (4 O), Ga at 1.83 Å (4 O), Ga at 2.02 Å (6 O)", "moved_from_there_Å": 0.41, "initial-state_shift_in_r²SCAN_eV": 0.68, "of_which_the_change_from_the_perfect_film_eV": 1.26, "absorption_in_the_perfect_film": {"cross-section_in_Mb_at_every_0.5_eV_from_528_eV": {"r²SCAN, whole hole": "0.00 0.00 0.00 0.00 0.00 0.00 0.01 0.03 0.09 0.21 0.39 0.63 0.84 0.91 0.88 0.81 0.81 0.93 0.98 0.89 0.80 0.76 0.88 0.99 0.89 0.73 0.56 0.47 0.41 0.37 0.34 0.32 0.33 0.34 0.40 0.46 0.43 0.37 0.34 0.31 0.28", "r²SCAN, half a hole": "0.00 0.00 0.00 0.00 0.00 0.00 0.02 0.05 0.10 0.19 0.31 0.47 0.67 0.79 0.78 0.76 0.80 0.91 1.03 1.05 0.96 0.91 1.00 1.16 1.18 1.02 0.86 0.75 0.64 0.54 0.45 0.41 0.39 0.41 0.46 0.51 0.51 0.48 0.42 0.35 0.36", "LAK, whole hole": "0.00 0.00 0.00 0.00 0.00 0.00 0.01 0.04 0.10 0.22 0.39 0.60 0.78 0.87 0.88 0.85 0.88 0.96 0.90 0.81 0.76 0.74 0.85 0.92 0.82 0.67 0.53 0.45 0.41 0.37 0.34 0.33 0.33 0.34 0.39 0.45 0.42 0.36 0.33 0.30 0.27"}, "peaks_in_eV_(and_Mb)": {"r²SCAN, whole hole": "534.5 (0.91), 536.8 (0.98), 539.5 (0.99), 545.5 (0.46)", "r²SCAN, half a hole": "537.3 (1.06), 539.8 (1.20), 545.7 (0.51)", "LAK, whole hole": "534.8 (0.88), 536.6 (0.96), 539.4 (0.92), 545.5 (0.45)"}, "edge_eV": {"r²SCAN, whole hole": 532.62, "r²SCAN, half a hole": 532.77, "LAK, whole hole": 532.6}, "mean_energy_eV": {"r²SCAN, whole hole": 538.96, "r²SCAN, half a hole": 539.49, "LAK, whole hole": 538.95}}, "absorption_with_the_defect": {"cross-section_in_Mb_at_every_0.5_eV_from_528_eV": {"r²SCAN, whole hole": "0.00 0.00 0.00 0.00 0.00 0.00 0.00 0.00 0.00 0.00 0.01 0.04 0.11 0.25 0.48 0.80 1.09 1.38 1.44 1.29 1.16 1.18 1.30 1.23 0.97 0.79 0.70 0.61 0.50 0.47 0.45 0.45 0.44 0.41 0.37 0.37 0.40 0.41 0.41 0.38 0.36", "r²SCAN, half a hole": "0.00 0.00 0.00 0.00 0.00 0.00 0.00 0.00 0.00 0.01 0.02 0.05 0.11 0.20 0.33 0.51 0.69 0.72 0.70 0.92 1.16 1.17 1.23 1.40 1.63 1.54 1.19 0.88 0.74 0.70 0.71 0.71 0.64 0.53 0.48 0.49 0.50 0.51 0.48 0.46 0.48", "LAK, whole hole": "0.00 0.00 0.00 0.00 0.00 0.00 0.00 0.00 0.00 0.00 0.01 0.04 0.11 0.23 0.46 0.80 1.17 1.49 1.46 1.19 1.03 1.07 1.23 1.18 0.94 0.75 0.68 0.61 0.51 0.45 0.44 0.44 0.44 0.43 0.39 0.38 0.39 0.40 0.41 0.38 0.35"}, "peaks_in_eV_(and_Mb)": {"r²SCAN, whole hole": "536.8 (1.45), 539.1 (1.31), 546.8 (0.41)", "r²SCAN, half a hole": "540.1 (1.65)", "LAK, whole hole": "536.7 (1.53), 539.1 (1.25)"}, "edge_eV": {"r²SCAN, whole hole": 534.51, "r²SCAN, half a hole": 534.74, "LAK, whole hole": 534.55}, "mean_energy_eV": {"r²SCAN, whole hole": 539.8, "r²SCAN, half a hole": 540.67, "LAK, whole hole": 539.8}}, "change_from_the_perfect_film_eV": {"edge": {"r²SCAN, whole hole": 1.89, "r²SCAN, half a hole": 1.97, "LAK, whole hole": 1.95}, "mean energy": {"r²SCAN, whole hole": 0.83, "r²SCAN, half a hole": 1.18, "LAK, whole hole": 0.85}}, "run_times": ["r²SCAN ground state, with core levels and field gradients, in VASP, 2 runs (180 to 181 atoms): 492 to 872 s each on 16 vCPUs (AMD EPYC, Intel Xeon).", "r²SCAN single point with a core hole, and its absorption at that density, in VASP, 2 runs (180 to 181 atoms): 2,089 to 2,438 s each on 16 vCPUs (AMD EPYC).", "r²SCAN single point with half a core hole, and its absorption at that density, in VASP, 2 runs (180 to 181 atoms): 2,152 to 2,917 s each on 16 vCPUs (AMD EPYC).", "LAK single point with a core hole, and its absorption at that density, in VASP, 2 runs (180 to 181 atoms): 1,978 to 2,652 s each on 16 vCPUs (AMD EPYC, Intel Xeon).", "LAK ground state, with core levels and field gradients, in VASP, 2 runs (180 to 181 atoms): 582 to 1,192 s each on 16 vCPUs (AMD EPYC, Intel Xeon)."]}